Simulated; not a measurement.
{"formula": "NiS2O6F2", "space_group": "P-3", "property": "band gap and magnetic moments under pressure", "method": {"name": "r²SCAN+U+rVV10 (U = 2.4 eV on Ni), from cells of slightly less and more volume with the shape and atoms relaxed, at 0 K", "program": "dft", "known_error": "In our tests of r²SCAN on nine mostly stiff crystals without moments, the gap's dE/d ln V was on average 1.0 eV from the measured one and its dE/dP 7 meV per GPa, though a soft crystal's error per GPa can be many times that, and those tests say nothing of a magnet's slopes."}, "notes": ["Its molecules, chains or layers are only weakly bound to one another, so the modulus, and any slope per GPa, is rough.", "The remaining notes are on the crystal's structure and ground state.", "In our tests on oxides of divalent Mn or Ni, the gap in r²SCAN with a U was mostly too narrow, by up to 1.8 eV.", "r²SCAN+U+rVV10 can choose the wrong magnetic order, or give one to a crystal that really has none."], "caution": "Some of these results are doubtful; see the notes after them.", "values": {"gap_slope_with_pressure_meV_per_GPa": 19.8, "gap_slope_with_log_volume_eV": -0.49, "least_direct_gap_slope_with_log_volume_eV": -1.26, "log_moment_slope_with_log_volume": -0.01, "hydrostatic_bulk_modulus_GPa": 24.9}, "structure": {"cell": {"a": 4.89, "c": 6.679}, "sites": [["Ni", "1a", 0, 0, 0], ["S", "2d", "1/3", "2/3", 0.2304], ["O", "6g", 0.0622, 0.3645, 0.1803], ["F", "2d", "1/3", "2/3", 0.4634]], "relaxed_in": "r²SCAN+U+rVV10 (U = 2.4 eV on Ni)", "starting_structure": "a calculated one from the Alexandria database"}, "ground_state": {"method": "r²SCAN+U+rVV10", "program": "dft", "energy_above_hull_meV_per_atom": 0, "band_gap_eV": 4.58, "magnetic_order": "ferromagnetic", "kind_of_order_is_decided_in_this_method": false}, "notes_on_the_results": {"notes": ["With 2% less and more volume (steps of 0.02 in ln V), and the shape and atoms relaxed, in the same magnetic order, the pressure changes by +0.55 and −0.44 GPa, which is a bulk modulus of 24.9 GPa. Each 1% of volume changes a by 0.22% and c by 0.56%.", "The r²SCAN+U+rVV10 gap changes by +11 meV when squeezed and by −9 meV when stretched, so dE/d ln V is −0.49 eV and dE/dP is 19.8 meV per GPa.", "The least direct gap changes by +26 meV when squeezed and by −24 meV when stretched, so its dE/d ln V is −1.26 eV and its dE/dP is 50.7 meV per GPa.", "The integral of the spin density's size, which is 0.19 μB per atom, changes by +0.02% when squeezed and by −0.02% when stretched, so d ln m/d ln V is −0.01. The net moment doesn't change.", "A slope of under 1 eV in the volume is within the method's error, so even its sign is unsure.", "The remaining notes are on the crystal's structure and ground state.", "The magnetic order is undecided, since the lowest states are too close to rank with confidence."]}, "run_times": {"this_property": ["r²SCAN+U+rVV10 relaxation in a fixed cell, 7 runs (11 atoms, 288 k-points, spin-polarised): from 12 s (2 steps) to 33 s (5 steps) on 16 vCPUs (AMD EPYC), summing to 2.1 min.", "r²SCAN+U+rVV10 single point with band energies, 3 runs (11 atoms, 288 k-points, spin-polarised): from 10 s (bands at 50 k-points) to 11 s (bands at 32 k-points) on 16 vCPUs (AMD EPYC), summing to 32 s.", "Together these used 43 vCPU-minutes."]}}